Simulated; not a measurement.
{"formula": "Ag2ZrS3", "space_group": "Cc", "property": "effective masses", "method": {"name": "r²SCAN without spin–orbit coupling or phonons, as the bare bands' conductivity masses, averaged over each edge's carriers at 300 K", "program": "The DFT code and BoltzTraP2 26.3.1", "known_error": "In our tests against HSE06 with spin–orbit coupling, r²SCAN's mean masses were 8% off for the electrons of 12 semiconductors and 13% off for the holes of nine, which were mostly too light."}, "notes": ["A carrier's mass is the harmonic mean over directions.", "The distance to the next band is the least at one k-point, among the states within 0.1 eV of the edge.", "Coordinates of k are in the reciprocal axes of the conventional cell.", "The remaining notes are on the crystal's structure and ground state.", "r²SCAN puts Cu's and Ag's filled d levels too high, so such a compound's gap is typically 0.6 to 1.1 eV too narrow, and can close."], "structure": {"cell": {"a": 7.174, "b": 11.11, "c": 6.714, "beta": 115.51}, "sites": [["Ag", "4a", 0, 0.0895, 0], ["Ag", "4a", 0.0495, 0.2617, 0.5745], ["Zr", "4a", 0.0154, 0.4142, 0.1461], ["S", "4a", 0.225, 0.4239, 0.9044], ["S", "4a", 0.2346, 0.2329, 0.3243], ["S", "4a", 0.2817, 0.0726, 0.8404]], "relaxed_in": "r²SCAN", "starting_structure": "a calculated one from the Open Quantum Materials Database"}, "values": {"electron_mass_mₑ": 1.3, "electron_masses_by_direction_mₑ": {"along b": 0.8, "at 17° from a": 1.6, "at 17° from the normal to the ab plane": 2.0}, "electron_density_of_states_mass_mₑ": 3.0, "effective_density_of_conduction_states_at_300_K_per_cm3": 1.3e+20, "conduction_bottom_at": "zone-boundary point k = (0.5, 0.5, −0.5)", "distance_to_the_next_conduction_band_eV": 0.0, "hole_mass_mₑ": 1.0, "hole_masses_by_direction_mₑ": {"at 13° from the normal to the bc plane": 0.54, "along b": 1.4, "at 13° from c": 2.7}, "hole_density_of_states_mass_mₑ": 1.3, "effective_density_of_valence_states_at_300_K_per_cm3": 3.9e+19, "valence_top_at": "zone-boundary point k = (0, 1, 0)", "distance_to_the_next_valence_band_eV": 0.64}, "ground_state": {"method": "r²SCAN", "program": "dft", "energy_above_hull_meV_per_atom": 56, "magnetic_order": "none"}, "run_times": {"this_property": ["r²SCAN single point with band energies, 5 runs (12 atoms, 96 k-points): from 10 s (bands at 67 k-points) to 40 s (bands at 320 k-points) on 16 vCPUs (Intel Xeon), summing to 2.2 min.", "r²SCAN single point with band energies (12 atoms, 96 k-points, bands at 39 k-points): 38 s on 4 vCPUs (Intel Xeon).", "BoltzTraP2, band interpolation and Boltzmann transport (12 atoms, 3 bands, 611 irreducible k-points): 32 s on 4 vCPUs (AMD EPYC).", "Together these used 40 vCPU-minutes."]}}